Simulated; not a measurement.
{"formula": "Cr(Se2O5)(HSeO3)", "space_group": "Pnma", "property": "lattice thermal conductivity", "of": {"temperature_K": 600}, "method": {"name": "the phonons' Boltzmann equation by relaxation times, with three-phonon and isotope scattering but none by spins, and wave-like tunnelling between branches, on forces from r²SCAN+U", "program": "The DFT code and phono3py 4.13, with our own scripts for the force constants", "known_error": "In our tests near 300 K, some in PBEsol, crystals that were too anharmonic for this method or had imaginary modes came out at 0.3 to 4 times the measured value."}, "notes": ["The crystal is taken as perfectly ordered, and any mixing of its elements on one kind of site, as in a solid solution, would usually lower the conductivity, and greatly if their masses differ widely.", "The forces are those of the antiferromagnetic state that was calculated, at 0 K. Heat that the spins carry is left out, and so is their scattering of phonons. That scattering would lower the lattice's part, above all where the spins are disordered. In our test at 300 K, MnF₂, MnO and MnTe, and NiO and Fe₂O₃ with a U, came out at 0.7 to 1.4 times their measured conductivities, but Cr₂O₃ at 3.4 times.", "Hydrogen's zero-point motion is large, and its effect on the force constants is left out. An element's sites are numbered in the order in which the structure lists them.", "Wavevectors q are in the reciprocal axes of the conventional cell.", "The remaining notes are on the crystal's structure and ground state.", "In our tests on oxides, the gap in r²SCAN with a U missed measured ones by 0.5 eV on average, and was about as often too wide as too narrow.", "r²SCAN+U can choose the wrong magnetic order, or give one to a crystal that really has none."], "caution": "Some of these results are doubtful; see the notes after them.", "structure": {"cell": {"a": 8.852, "b": 11.273, "c": 7.598}, "sites": [["Cr", "4a", 0, 0, 0], ["H", "4c", 0.134, 0.25, 0.4469], ["Se", "4c", 0.4869, 0.25, 0.3046], ["Se", "8d", 0.2206, 0.6074, 0.2931], ["O", "4c", 0.0258, 0.25, 0.4236], ["O", "4c", 0.1852, 0.25, 0.7797], ["O", "8d", 0.0951, 0.1348, 0.1282], ["O", "8d", 0.1176, 0.0308, 0.7836], ["O", "8d", 0.1665, 0.6031, 0.0811]], "relaxed_in": "r²SCAN+U (U = 1 eV on Cr)", "starting_structure": "a calculated one from the Materials Project"}, "values": {"conductivity_W_per_m_K": null}, "ground_state": {"method": "r²SCAN+U", "program": "dft", "energy_above_hull_meV_per_atom": 8, "magnetic_order": "antiferromagnetic"}, "notes_on_the_results": {"notes": ["The conductivity isn't settled, since the fitted force constants give imaginary phonons, among them one of 42i cm⁻¹ at q = (0, 0, 1/3) (in the Brillouin zone of Pnma), with 32% of its kinetic energy on O (16% on O5), 31% on Se (24% on Se2) and 28% on H, so the crystal is probably unstable at 0 K in this method.", "With the imaginary modes simply left out, phono3py gives 1.3 W/(m K) at 600 K, as a mean over directions, with principal values from 1.0 to 1.8. That is by relaxation times and tunnelling, and without four-phonon scattering. It may be far off, and counts as no value. In our test in DFT, five real crystals with modes of up to 110i cm⁻¹ came out at 0.3 to 1.9 times their measured conductivities.", "Its harmonic spectrum, by frozen waves, leaves it unsettled whether any mode is imaginary. The lowest came out at 13i cm⁻¹ at q = (1/3, 0, 1/3).", "The remaining notes are on the crystal's structure and ground state.", "The crystal lies 8 meV per atom above another structure of this formula, one from the Materials Project in space group P2_1/c."]}, "run_times": {"this_property": ["Drawing of randomly displaced supercells: 5 s on 4 vCPUs (Intel Xeon).", "r²SCAN+U single point, 40 runs (spin-polarised): from 31 s (156 atoms, 2 k-points) to 6.2 min (260 atoms, 4 k-points) on 16 vCPUs, summing to 68 min.", "PBEsol+U single point, 2 runs (52 atoms, spin-polarised): 21 s (18 k-points) and 30 s (72 k-points) on 16 vCPUs.", "PBEsol+U relaxation (52 atoms, 18 k-points, spin-polarised, 9 steps): 63 s on 16 vCPUs (Intel Xeon).", "PBEsol+U single point with band energies, 2 runs (52 atoms, 72 k-points, spin-polarised): 74 s (bands at 20 k-points) and 2.6 min (bands at 59 k-points) on 16 vCPUs (Intel Xeon).", "PBEsol+U DFPT permittivity and Born charges with their ground state (52 atoms, 24 k-points, further k-points of its own for the field's response, spin-polarised): 5.9 min on 16 vCPUs (Intel Xeon).", "phono3py, harmonic phonons, after a fit of force constants to given forces (52 atoms, 75 q-points): 4.6 min on 16 vCPUs (AMD EPYC).", "phono3py, phonon Boltzmann transport by relaxation times with three-phonon scattering, after a fit of force constants to given forces (52 atoms, 75 q-points): 8.1 min on 16 vCPUs (AMD EPYC).", "Together these used 25 vCPU-hours."]}}